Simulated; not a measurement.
{"material": "amorphous Al₇₅Si₂₅ oxide", "nominal_atomic_percent": {"Al": 28.57, "O": 61.9, "Si": 9.52}, "how_its_cells_were_made": "The learned potential PET-MAD-S 1.6 cooled 6 melts of about 98 atoms (starting temperature 3600 to 4400 K) at 78 to 96 K/ps, with its pressure corrected to DFT's, to 45% of their starting temperature, and then to 300 K in a few ps. VASP, in r²SCAN+rVV10 without spin, then relaxed each glass's atoms and volume at 0 K. Springs kept the hot anions from pairing. So fast a quench leaves more disorder than a real glass has, and the composition may really crystallise or unmix.", "cell": "Number 2 of 6. One cell's values scatter about the glass's.", "atoms_in_the_cell": {"Al": 28, "O": 62, "Si": 10}, "structure": {"method": "A learned potential's quench, last relaxed in r²SCAN+rVV10 by our DFT code.", "cubic_cell_side_angstrom": 10.501, "positions_angstrom": {"Al": [[2.64, 2.78, 9.81], [5.52, 8.09, 4.82], [4.17, 9.92, 3.19], [7.89, 8.15, 7.07], [9.84, 2.73, 8.9], [1.13, 0.42, 9.06], [3.38, 9.11, 8.51], [9.52, 5.97, 6.14], [4.57, 0.43, 0.32], [0.2, 3.18, 3.06], [9.15, 2.01, 0.89], [4.21, 4.34, 8.16], [6.8, 0.77, 7.53], [6.74, 0.11, 2.85], [7.79, 3.23, 3.61], [0.67, 8.51, 7.19], [4.5, 5.3, 10.43], [8.01, 4.28, 0.93], [4.72, 4.78, 5.56], [9.19, 2.02, 5.92], [2.14, 7.99, 4.75], [7.37, 3.96, 7.0], [1.11, 0.29, 2.08], [7.97, 7.58, 3.8], [8.9, 7.04, 0.38], [6.08, 1.89, 5.2], [3.61, 1.37, 7.15], [8.97, 9.95, 9.22]], "O": [[7.9, 9.13, 2.89], [7.32, 8.18, 5.41], [10.31, 6.99, 9.89], [3.17, 4.84, 6.64], [5.69, 1.0, 9.57], [3.01, 4.46, 10.07], [9.26, 6.46, 4.43], [2.68, 0.16, 8.1], [4.5, 6.15, 8.75], [1.03, 0.46, 3.82], [4.6, 5.19, 3.89], [9.26, 7.08, 2.14], [0.45, 4.99, 6.16], [1.85, 7.12, 6.27], [6.99, 2.48, 8.21], [1.09, 7.35, 3.56], [3.83, 9.31, 10.23], [9.64, 7.66, 6.9], [1.5, 5.7, 8.46], [1.88, 3.09, 3.8], [9.4, 3.58, 10.32], [7.74, 9.8, 7.98], [1.87, 8.16, 8.55], [5.38, 3.91, 9.66], [5.58, 4.34, 7.06], [6.92, 4.59, 2.62], [8.86, 3.27, 2.17], [4.97, 5.97, 1.39], [2.2, 7.36, 0.37], [7.03, 3.48, 5.27], [10.41, 9.52, 2.0], [1.39, 10.08, 0.09], [6.8, 7.35, 8.15], [9.17, 3.08, 7.33], [4.41, 2.91, 5.09], [2.52, 1.35, 5.72], [0.28, 4.93, 2.73], [5.71, 9.81, 4.15], [10.5, 0.95, 6.29], [3.75, 8.44, 4.28], [1.43, 9.37, 5.79], [9.47, 2.82, 4.4], [8.09, 5.5, 6.86], [2.67, 9.55, 2.11], [5.24, 0.97, 6.65], [8.59, 8.88, 0.17], [7.74, 5.82, 0.24], [7.16, 2.72, 0.47], [1.07, 2.19, 9.1], [9.32, 1.09, 9.73], [6.31, 7.05, 3.43], [0.34, 1.85, 1.7], [5.13, 6.68, 6.04], [5.33, 10.3, 1.75], [3.67, 1.07, 3.42], [4.62, 8.58, 7.54], [3.52, 2.71, 8.21], [6.73, 1.74, 3.53], [3.29, 1.58, 0.34], [8.22, 0.58, 1.61], [10.48, 9.76, 8.32], [7.64, 1.13, 6.01]], "Si": [[3.1, 2.24, 4.32], [10.39, 6.38, 3.15], [2.46, 8.96, 0.62], [1.16, 0.44, 5.36], [1.34, 6.9, 9.53], [5.67, 5.64, 2.8], [5.32, 7.1, 7.65], [1.75, 5.59, 6.84], [6.26, 2.55, 9.67], [8.89, 9.6, 1.68]]}}, "density": {"method": "The volume that VASP's r²SCAN+rVV10 gave after the learned potential's quench.", "known_error": "It was 4% from the measured density (root mean square) in 45 oxide glasses and dense films.", "g_per_cm3": 2.91}, "thermal_conductivity": {"method": "Calculated by the harmonic theory of Allen and Feldman, in r²SCAN+rVV10 without spin, by our plane-wave PAW DFT code. That relaxed the cell's atoms again at its volume, to 0.003 eV/Å, and found its force constants by perturbation theory, at 500 eV and Γ. They were interpolated to 4×4×4 wavevectors, with the long-ranged forces of the Born charges. A mode's diffusivity sums its couplings to the others by the heat flux, and we gave that sum's delta function a Gaussian's standard deviation of 1.5 meV, which is four spacings of the lower half of the modes. The modes have Bose–Einstein statistics, and the structure is frozen at every temperature. Anharmonicity, the long free paths of sound waves, any electrons' heat and a film's interfaces are left out.", "known_error": "It usually reads low, and it failed its check on films. For about 55 bulk oxide glasses at room temperature, it gave a median 0.8 of the measured value, and 0.65 to 1.1 for eight in ten. About a quarter of those were measured as diffusivities, which we multiplied by our own heat capacities. For 19 oxide and nitride films the median was 0.8 too, but that range was 0.5 to 1.6, and it predicted the changes between one laboratory's films no better than assuming none. In–Zn and In–Ga–Zn oxides read 0.45 to 0.75, and no oxide of Hf or Zr could be checked. Other temperatures are nearly unchecked, and the cold values can be much lower still, as Si₃N₄'s was at 100 K.", "at_300_k_w_per_m_k": 1.2, "along_x_y_and_z_at_300_k_w_per_m_k": [1.24, 1.14, 1.23], "by_temperature_w_per_m_k": {"100 K": 0.486, "150 K": 0.749, "200 K": 0.948, "250 K": 1.09, "300 K": 1.2, "400 K": 1.34, "500 K": 1.43, "600 K": 1.48}}, "dielectric_response": {"method": "Perturbation theory in r²SCAN+rVV10 by our DFT code, on a shifted 2×2×2 mesh, with the ions' part from the harmonic modes at Γ. One soft mode can dominate that part in a cell.", "known_error": "These weren't themselves checked against measurements. In 356 oxide cells both constants were a median 2% above those of a method in VASP, whose static constant erred by about 25% against measured oxides. That one was 1.6 to 1.8 times too high for five of nine films with much La or Zr, and only 0.4 to 0.6 of the four highest measured constants, those of Nb₂O₅, SrTa₂O₆, LaLuO₃ and a bismuth borate.", "electronic_dielectric_constant": 2.64, "static_dielectric_constant": 7.31, "mean_born_charges_e": {"Al": 2.77, "O": -1.76, "Si": 3.12}}, "run_times": ["r²SCAN+rVV10 relaxation, perturbation theory with a field and Allen–Feldman sums in our DFT code (100 atoms): 352 s on 16 vCPUs (AMD EPYC)."]}